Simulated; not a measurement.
{"formula": "Cs2K5O2Br3", "space_group": "I4/mmm", "property": "orbital make-up of the electronic states", "method": {"name": "r²SCAN+rVV10, with Löwdin's projections of the states", "program": "our DFT code", "known_error": "In our tests on 61 crystals, our DFT code and VASP agreed within 0.05 eV on a centre and 1 point on a share nine times in ten, but another choice of orbitals often changes a share by 10 to 60% of itself, and typically moves a centre by 0.1 eV, or by 0.3 for an early metal's d and 0.7 for a metal's p."}, "notes": ["Our DFT code projects the states on free atoms' orbitals, made orthogonal by Löwdin's method, and our own script averages over energy, so counts and shares are approximate.", "A shell's centre is the mean energy of the middle 80% of its filled states, over all its element's atoms, and its marks are the means around their 10% and 90% points. Its count includes its share of the bonds, so a formally empty shell has one too.", "What a shell has below the lowest energy that is counted, as in the 2s bands of N, O and F, is left out, so its count can be short.", "Energies are from the valence-band top, and states are counted down to −12 eV, or −17 for Cs 5p and K 3p. A shell may have gaps between its marks, so its centre is a mean and needn't be a level. Weight in a distant band can pull a mark far out, and the centre too.", "The shares of the highest filled and the lowest empty state are means over any states that are degenerate with them. Those within 0.3 eV can differ, since a flatter band nearby can outweigh that state.", "The empty d shell of Cs isn't projected on, so the other atoms' shares take in part of that weight.", "These states are calculated without spin–orbit coupling, which would split Br 4p and Cs 5p.", "The remaining notes are on the crystal's structure and ground state.", "The gap in r²SCAN+rVV10 is typically 20 to 30% too narrow, by our tests."], "caution": "Some of these results are doubtful; see the notes after them.", "structure": {"cell": {"a": 5.203, "c": 27.815}, "sites": [["Cs", "4e", 0, 0, 0.191], ["K", "2a", 0, 0, 0], ["K", "8g", 0, 0.5, 0.0909], ["O", "4e", 0, 0, 0.0933], ["Br", "2b", 0, 0, 0.5], ["Br", "4e", 0, 0, 0.3284]], "relaxed_in": "r²SCAN+rVV10", "starting_structure": "a calculated one from the Alexandria database"}, "values": {"filled_shells": {"Cs 5p": {"electrons_per_atom": 5.9, "centre_eV": -9.17, "lower_mark_eV": -9.4, "upper_mark_eV": -8.9}, "K 3p": {"electrons_per_atom": 6.0, "centre_eV": -13.87, "lower_mark_eV": -14.2, "upper_mark_eV": -13.3}, "O 2p": {"electrons_per_atom": 5.4, "centre_eV": -0.41, "lower_mark_eV": -0.8, "upper_mark_eV": -0.1}, "Br 4p": {"electrons_per_atom": 5.7, "centre_eV": -3.83, "lower_mark_eV": -4.1, "upper_mark_eV": -3.6}}, "shares_within_0.3_eV_of_the_valence_band_top_percent": {"O 2p": 91, "the rest": 8}, "shares_within_0.3_eV_of_the_conduction_band_bottom_percent": {"Br 4p": 1, "O 2p": 1, "the rest": 97}, "shares_of_the_highest_filled_state_percent": {"O 2p": 94, "the rest": 6}, "shares_of_the_lowest_empty_state_percent": {"the rest": 100}}, "ground_state": {"method": "r²SCAN+rVV10", "program": "our DFT code", "energy_above_hull_meV_per_atom": 0, "magnetic_order": "none"}, "notes_on_the_results": {"notes": ["The highest energy at which Cs 5p holds most of the states is −8.81 eV, and the next band begins 4.55 eV above that. The highest energy at which K 3p holds most of the states is −12.96 eV, and the next band begins 3.45 eV above that.", "The rest of the states lies in shells that aren't named, such as most elements' outer s, or in no orbital, as between the atoms. At the conduction-band bottom it is so large that the named shells are a poor description. Most metals' empty p shells aren't projected on, so their neighbours' counts and shares take in part of that weight."]}, "run_times": {"this_property": ["Our DFT code, r²SCAN+rVV10 single point with density of states (12 atoms, 5×5×5 k-mesh, 11×11×11 k-mesh for the density of states): 31 s on 16 vCPUs (Intel Xeon)."]}}